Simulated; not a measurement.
{"formula": "Co5Ga", "space_group": "C2/m", "property": "magnetic moments under pressure", "method": {"name": "r²SCAN, from cells of slightly less and more volume with the shape and atoms relaxed, at 0 K", "program": "dft", "known_error": "In our tests of r²SCAN on three strongly magnetic metals, the net moment's fall with pressure was within 12% of the measured one in two of them, but three times too small in YFe₂, and in 29 crystals whose d ln m/d ln V was 1 or more, another meta-GGA found no magnetic order in half, and typically differed by a factor of two in the rest."}, "notes": ["The remaining notes are on the crystal's structure and ground state.", "r²SCAN puts the magnetic metals Cr, Fe and Co too low in energy beside many of their compounds, so one that has been made can seem unstable, most of all where that element is among its competing phases.", "r²SCAN can give a metal moments that are too large, or that the real one lacks, and can choose the wrong order."], "structure": {"cell": {"a": 7.977, "b": 3.56, "c": 5.037, "beta": 108.67}, "sites": [["Co", "2a", 0, 0, 0], ["Co", "4i", 0.3282, 0, 0.1588], ["Co", "4i", 0.3347, 0, 0.6718], ["Ga", "2c", 0, 0, 0.5]], "relaxed_in": "r²SCAN", "starting_structure": "a calculated one from the Alexandria database"}, "values": {"log_moment_slope_with_log_volume": 0.6, "hydrostatic_bulk_modulus_GPa": 185}, "ground_state": {"method": "r²SCAN", "program": "dft", "energy_above_hull_meV_per_atom": 41, "magnetic_order": "ferromagnetic"}, "notes_on_the_results": {"notes": ["With 2% less and more volume (steps of 0.02 in ln V), and the shape and atoms relaxed, in the same magnetic order, the pressure changes by +3.87 and −3.53 GPa, which is a bulk modulus of 185 GPa. Each 1% of volume changes a by 0.36%, b by 0.32% and c by 0.32%, and the angles too.", "The integral of the spin density's size, which is 1.61 μB per atom, changes by −1.17% when squeezed and by +1.21% when stretched, so d ln m/d ln V is 0.60. The net moment changes by −0.094 and +0.098 μB per formula unit."]}, "run_times": {"this_property": ["r²SCAN relaxation in a fixed cell, 9 runs (6 atoms, 1,470 k-points, spin-polarised): from 17 s (1 step) to 43 s (3 steps) on 16 vCPUs (AMD EPYC), summing to 4.5 min."]}}